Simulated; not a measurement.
{"formula": "Ti4Zn2In5", "space_group": "P2/m", "property": "plasma frequency and Fermi velocity", "method": {"name": "r²SCAN", "program": "The DFT code and BoltzTraP2 26.3.1", "known_error": "In our tests on 28 metals, its plasma frequencies missed the measured ones by 13% in the median and were mostly too high, most of all in the magnets Fe and FeSn, at 1.7 and 2.6 times the measured."}, "notes": ["BoltzTraP2 interpolated the bands from 736 irreducible k-points. The sums over the Fermi surface are at 300 K, without spin–orbit coupling. The plasma frequency is Drude's, unscreened. All electrons are taken to have one mean free path λ, which isn't calculated. Correlations that make electrons heavier are left out."], "structure": {"cell": {"a": 7.322, "b": 3.059, "c": 9.194, "beta": 95.35}, "sites": [["Ti", "2m", 0.2595, 0, 0.5625], ["Ti", "2m", 0.3201, 0, 0.1331], ["Zn", "2n", 0.4297, 0.5, 0.3708], ["In", "1b", 0, 0.5, 0], ["In", "2n", 0.0516, 0.5, 0.3237], ["In", "2n", 0.3363, 0.5, 0.8489]], "relaxed_in": "r²SCAN", "starting_structure": "a calculated one from the Alexandria database"}, "values": {"plasma_frequency_eV": 1.83, "rms_fermi_velocity_1e5_m_per_s": 2.84, "resistivity_times_mean_free_path_1e-16_ohm_m2": 45.7, "lowest_plasma_frequency_eV": 1.38, "highest_plasma_frequency_eV": 2.38, "resistivity_times_mean_free_path_along_best_axis_1e-16_ohm_m2": 30.2, "resistivity_times_mean_free_path_along_worst_axis_1e-16_ohm_m2": 66.3}, "ground_state": {"method": "r²SCAN", "program": "dft", "energy_above_hull_meV_per_atom": 44, "magnetic_order": "none"}, "notes_on_the_results": {"notes": ["The plasma frequency is 2.38 eV along b, 1.57 normal to the bc plane and 1.38 along c, with a root mean square of 1.83. On their own k-mesh, these sums have 0.30 states per eV and atom at the Fermi level.", "The resistivity times λ is 30.2 × 10⁻¹⁶ Ω m² along b, 57.4 at 2° from a and 66.3 at 2° from the normal to the ab plane, with a harmonic mean of 45.7."]}, "run_times": {"this_property": ["r²SCAN single point with band energies, 5 runs (11 atoms, 216 k-points): from 13 s (bands at 105 k-points) to 25 s (bands at 736 k-points) on 16 vCPUs (AMD EPYC), summing to 91 s.", "BoltzTraP2, band interpolation and Boltzmann transport, 3 runs (11 atoms): from 3 s (7 bands, 105 irreducible k-points) to 4 s (8 bands, 736 irreducible k-points) on 4 vCPUs (AMD EPYC), summing to 10 s.", "Together these used 25 vCPU-minutes."]}}